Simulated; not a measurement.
{"formula": "CaPdP2O7", "space_group": "Imma", "property": "quasiparticle band gap", "method": {"name": "G₀W₀ from r²SCAN, without phonons or spin–orbit coupling, but for the values that name the coupling", "program": "dft", "known_error": "In our tests on nine compounds of Fe, Co, Ni, Ru or Pt without moments, whose gaps are under 3 eV, G₀W₀ from r²SCAN missed the measured gap by 0.25 eV on average, and was usually too wide."}, "notes": ["For the gap with spin–orbit coupling, each band edge is moved as the coupling moves it in r²SCAN.", "Excitons absorb light below this gap: by some tens of meV in a covalent semiconductor, by up to several tenths of an eV in an oxide, and by 1 to 4 eV where molecular ions or separate groups, such as NO₂⁻ or VO₄³⁻, hold them.", "The DFT code gives the quasiparticle levels, and our own scripts extrapolate them in plane waves and k-points and interpolate them onto a denser mesh of k-points.", "Coordinates of k are in the reciprocal axes of the conventional cell."], "caution": "Some of these results are doubtful; see the notes after them.", "values": {"band_gap_eV": 2.83, "gap_type": "indirect, but nearly direct", "valence_top_at": "zone-boundary point k = (0, 1, 0)", "conduction_bottom_at": "zone-boundary point k = (0, 0.5, 0.5)", "least_direct_gap_eV": 2.85, "least_direct_gap_at": "zone-boundary point k = (0, 0.5, 0.5)", "numerical_error_eV": 0.06, "quasiparticle_weight_at_valence_top": 0.77, "quasiparticle_weight_at_conduction_bottom": 0.77, "gap_between_the_same_states_in_r²SCAN_eV": 0.76, "gap_between_the_same_states_with_bare_exchange_eV": 10.7, "band_gap_with_spin_orbit_eV": 2.83, "least_direct_gap_with_spin_orbit_eV": 2.85}, "structure": {"cell": {"a": 5.873, "b": 12.963, "c": 7.26}, "sites": [["Ca", "4a", 0, 0, 0], ["Pd", "4c", 0.25, 0.25, 0.25], ["P", "8h", 0, 0.1398, 0.5616], ["O", "4e", 0, 0.25, 0.6632], ["O", "8h", 0, 0.0574, 0.7031], ["O", "16j", 0.2192, 0.1374, 0.4434]], "relaxed_in": "r²SCAN", "starting_structure": "a calculated one from the Materials Cloud three-dimensional crystals database, as copied in the data set Massive Atomic Diversity"}, "ground_state": {"method": "r²SCAN", "program": "dft", "energy_above_hull_meV_per_atom": 0, "band_gap_eV": 0.76, "magnetic_order": "none"}, "notes_on_the_results": {"notes": ["Other k-points, in another valley or along a flat band, lie so near an edge in energy that whether the gap is direct is too close to tell. Taken at face value, the valence band is 0.01 eV lower at Γ than at the zone-boundary point k = (0, 1, 0), and the conduction band is 0.04 eV higher at a point near k = (0, 0, 0.33) than at the zone-boundary point k = (0, 0.5, 0.5).", "On 64 k-points, with the screening and the empty bands cut off at 100 eV, G₀W₀'s gap is an unconverged 2.76 eV. Extrapolating the mesh, from 27 and 64 points, changes that by −0.01 eV. Extrapolating the basis, by runs with harder PAW files and cutoffs of up to 260 eV on a coarser mesh, and by a remainder that is fitted to higher cutoffs in small cells, changes it by +0.08 eV. The numerical error is about ±0.06 eV, mostly from the basis.", "G₀W₀ more than doubles r²SCAN's gap, so it depends more than usual on that start. In our tests on 14 such crystals, a start from HSE06 gave 0.1 to 1.3 eV more, with a median of 0.45.", "Spin–orbit coupling changes r²SCAN's gap by under 0.02 eV."]}, "run_times": {"this_property": ["G₀W₀@r²SCAN quasiparticle energies with their ground state, 2 runs (22 atoms): 14 s (3×3×3 k-mesh, 708 bands, 100 eV screening cutoff) and 51 s (4 k-points, 2,711 bands, 260 eV screening cutoff) on 16 vCPUs (AMD EPYC).", "G₀W₀@r²SCAN quasiparticle energies with their ground state (22 atoms, 4×4×4 k-mesh, 708 bands, 100 eV screening cutoff): 18 s on 60 vCPUs (AMD EPYC).", "G₀W₀@r²SCAN quasiparticle energies with their ground state, 3 runs (22 atoms, 4 k-points): from 16 s (708 bands, 100 eV screening cutoff) to 54 s (1,410 bands, 165 eV screening cutoff) on 4 vCPUs (AMD EPYC), summing to 98 s.", "r²SCAN single point with band energies (22 atoms, 96 k-points, bands at 15 k-points): 20 s on 4 vCPUs (AMD EPYC).", "r²SCAN+SOC single point with band energies (22 atoms, 72 k-points, with a search for the band edges over many further k-points): 20 s on 16 vCPUs (AMD EPYC).", "Together these used 49 vCPU-minutes."]}}